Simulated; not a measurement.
{"formula": "Na2Cu2HfSe4", "space_group": "C2/m", "property": "Bader charges", "method": {"name": "r²SCAN, with Bader's analysis of the density", "program": "our DFT code", "known_error": "In our tests on over 100 crystals, our DFT code's and VASP's mean charges of an element differed by 0.01 e in the median, and by about 0.3 e at most, in perchlorates, where our DFT code's match a calculation with all the electrons."}, "notes": ["Sites are numbered by element in the order of the structure's list, and are given only where an element's atoms differ by 0.05 e or more.", "A Bader charge is not an oxidation state: in a salt it's usually smaller, and in an alloy it also counts how the atoms share the space.", "Our own script averages the atoms' charges, and gives any maximum of the density on a bond between two like atoms of a non-metal or metalloid to those atoms.", "The values leave out spin–orbit coupling.", "The remaining notes are on the crystal's structure and ground state.", "r²SCAN puts Cu's and Ag's filled d levels too high, so such a compound's gap is typically 0.6 to 1.1 eV too narrow, and can close."], "values": {"mean_charges_e": {"Na": 0.87, "Cu": 0.33, "Hf": 2.09, "Se": -1.12}, "charges_of_unlike_sites_e": {"Se1": -1.06, "Se2": -1.18}, "mean_basin_volumes_Å3": {"Na": 9.8, "Cu": 13.5, "Hf": 13.3, "Se": 31.8}}, "structure": {"cell": {"a": 14.226, "b": 3.863, "c": 7.375, "beta": 112.46}, "sites": [["Na", "4i", 0.1381, 0, 0.5659], ["Cu", "4i", 0.3152, 0, 0.0102], ["Hf", "2a", 0, 0, 0], ["Se", "4i", 0.203, 0, 0.2061], ["Se", "4i", 0.4886, 0, 0.2469]], "relaxed_in": "r²SCAN", "starting_structure": "a calculated one, made by putting other elements into a structure from the Materials Project or the Crystallography Open Database and relaxing it with the learned potential PET-OMat"}, "ground_state": {"method": "r²SCAN", "program": "our DFT code", "energy_above_hull_meV_per_atom": 16, "magnetic_order": "none"}, "run_times": {"this_property": ["Our DFT code, r²SCAN single point with Bader charges (9 atoms, 525 k-points): 19 s on 16 vCPUs (Intel Xeon)."]}}